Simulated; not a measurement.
{"formula": "BaY(PO4)2", "space_group": "C2/m", "property": "effective masses", "method": {"name": "r²SCAN without spin–orbit coupling or phonons, as the bare bands' conductivity masses, averaged over each edge's carriers at 300 K", "program": "The DFT code and BoltzTraP2 26.3.1", "known_error": "We have no test on magnets, whose masses depend strongly on the functional."}, "notes": ["A carrier's mass is the harmonic mean over directions.", "The distance to the next band is the least at one k-point, among the states within 0.1 eV of the edge.", "A density-of-states mass is that of one band with both spins which would hold as many carriers.", "The moments are held in their order, which a real crystal may have lost at 300 K. Another order, even of nearly the same energy, can halve or double a heavy mass.", "Values are capped at 50 mₑ. A heavier mass is only rough, and the interpolation's noise can make it far too light.", "Coordinates of k are in the reciprocal axes of the conventional cell.", "The remaining notes are on the crystal's structure and ground state.", "Where the moments lie on non-metals, the gap in r²SCAN can be far narrower than a hybrid functional's.", "r²SCAN can choose the wrong magnetic order, or give one to a crystal that really has none."], "caution": "Some of these results are doubtful; see the notes after them.", "structure": {"cell": {"a": 9.382, "b": 5.444, "c": 7.504, "beta": 95.67}, "sites": [["Ba", "2a", 0, 0, 0], ["Y", "2c", 0, 0, 0.5], ["P", "4i", 0.3462, 0, 0.7564], ["O", "4i", 0.183, 0, 0.7182], ["O", "4i", 0.3731, 0, 0.9666], ["O", "8j", 0.0887, 0.2679, 0.3155]], "relaxed_in": "r²SCAN", "starting_structure": "a calculated one from the Alexandria database"}, "values": {"electron_mass_mₑ": 1.8, "electron_masses_by_direction_mₑ": {"along [101]": 0.69, "along b": 9.8, "at 12° from [10−1]": 12}, "electron_density_of_states_mass_mₑ": 2.3, "effective_density_of_conduction_states_at_300_K_per_cm3": 8.8e+19, "conduction_bottom_at": "zone-boundary point k = (1, 0, −0.5)", "distance_to_the_next_conduction_band_of_its_spin_eV": "over 5", "distance_to_the_conduction_bottom_of_the_other_spin_eV": 4.8, "hole_mass_mₑ": 2.5, "hole_masses_by_direction_mₑ": {"along a": 1.6, "along b": 1.7, "normal to the ab plane": "over 50"}, "hole_density_of_states_mass_mₑ": 3.0, "effective_density_of_valence_states_at_300_K_per_cm3": 1.3e+20, "valence_top_at": "Γ", "distance_to_the_next_valence_band_of_its_spin_eV": 0.09, "distance_to_the_valence_top_of_the_other_spin_eV": 0.05}, "ground_state": {"method": "r²SCAN", "program": "dft", "energy_above_hull_meV_per_atom": 127, "magnetic_order": "ferromagnetic", "kind_of_order_is_decided_in_this_method": false}, "notes_on_the_results": {"notes": ["Electrons, whose edge lies at the zone-boundary point k = (1, 0, −0.5): 0.69 mₑ along [101], 9.83 along b and 12.0 at 12° from [10−1], with a harmonic mean of 1.83. Their density-of-states mass, that of one band with both spins which would hold as many carriers as all their valleys do, is 2.30 mₑ. At the edge's own wavevector, the next band of its spin lies 5.95 eV higher. Among the states within 0.1 eV of the edge, that vertical distance falls to about 5.27 eV. The other spin's edge lies about 4.80 eV higher.", "Holes, whose edge lies at Γ: 1.58 mₑ along a, 1.71 along b and 1200 normal to the ab plane, with a harmonic mean of 2.46. Their density-of-states mass, that of one band with both spins which would hold as many carriers as all their valleys do, is 3.04 mₑ. At the edge's own wavevector, the next band of its spin lies 0.10 eV lower. Among the states within 0.1 eV of the edge, that vertical distance falls to about 0.09 eV. The other spin's edge lies about 0.05 eV lower.", "The gap of these bands, 0.69 eV, is well under HSE06's, 1.83, so their edges may be other states than the real ones, or have other shapes.", "The remaining notes are on the crystal's structure and ground state.", "The crystal's relaxation began in space group P-3m1 with 12 atoms in the primitive cell, and didn't keep that symmetry.", "The magnetic order is undecided, since the lowest states are too close to rank with confidence.", "The gap depends on the order: in r²SCAN and on the same k-points, another state, with opposed spins and no net moment, has a gap that is 0.16 eV wider."]}, "run_times": {"this_property": ["r²SCAN single point with band energies, 5 runs (12 atoms, 196 k-points, spin-polarised): from 17 s (bands at 263 k-points) to 25 s (bands at 320 k-points) on 16 vCPUs (AMD EPYC), summing to 1.8 min.", "BoltzTraP2, band interpolation and Boltzmann transport (12 atoms, 7 bands, 606 irreducible k-points): 8 s on 4 vCPUs (Intel Xeon).", "Together these used 29 vCPU-minutes."]}}